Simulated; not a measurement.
{"formula": "Ni2Cu8Au", "space_group": "C2/m", "property": "Bader charges", "method": {"name": "r²SCAN, with Bader's analysis of the density", "program": "our DFT code", "known_error": "In our tests on over 100 crystals, our DFT code's and VASP's mean charges of an element differed by 0.01 e in the median, and by about 0.3 e at most, in perchlorates, where our DFT code's match a calculation with all the electrons."}, "notes": ["A Bader charge is not an oxidation state: in a salt it's usually smaller, and in an alloy it also counts how the atoms share the space.", "Our own script averages the atoms' charges, and gives any maximum of the density on a bond between two like atoms of a non-metal or metalloid to those atoms.", "Electrons between the atoms, as in an electride, count as an atom's unless the density has a maximum there.", "The values leave out spin–orbit coupling."], "structure": {"cell": {"a": 13.078, "b": 3.604, "c": 5.709, "beta": 105.06}, "sites": [["Ni", "4i", 0.2712, 0, 0.3659], ["Cu", "4i", 0.0957, 0, 0.4654], ["Cu", "4i", 0.1864, 0, 0.9101], ["Cu", "4i", 0.3572, 0, 0.8042], ["Cu", "4i", 0.4498, 0, 0.2826], ["Au", "2a", 0, 0, 0]], "relaxed_in": "r²SCAN", "starting_structure": "a calculated one from the Alexandria database"}, "values": {"mean_charges_e": {"Ni": -0.06, "Cu": 0.09, "Au": -0.57}, "mean_basin_volumes_Å3": {"Ni": 11.4, "Cu": 11.2, "Au": 17.6}}, "ground_state": {"method": "r²SCAN", "program": "our DFT code", "energy_above_hull_meV_per_atom": 32, "magnetic_order": "none"}, "run_times": {"this_property": ["Our DFT code, r²SCAN single point with Bader charges (11 atoms, 756 k-points): 30 s on 16 vCPUs (AMD EPYC)."]}}